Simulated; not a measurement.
{"formula": "CaY2Au3In3", "space_group": "Amm2", "property": "orbital make-up of the electronic states", "method": {"name": "r²SCAN, with Löwdin's projections of the states", "program": "our DFT code", "known_error": "In our tests on 61 crystals, our DFT code and VASP agreed within 0.05 eV on a centre and 1 point on a share nine times in ten, but another choice of orbitals often changes a share by 10 to 60% of itself, and typically moves a centre by 0.1 eV, or by 0.3 for an early metal's d and 0.7 for a metal's p."}, "notes": ["Our DFT code projects the states on free atoms' orbitals, made orthogonal by Löwdin's method, and our own script averages over energy, so counts and shares are approximate.", "A shell's centre is the mean energy of the middle 80% of its filled states, over all its element's atoms, and its marks are the means around their 10% and 90% points. Its count includes its share of the bonds, so a formally empty shell has one too.", "Energies are from the Fermi level, and states are counted down to −12 eV, or −17 for Y 4d, In 5s and In 5p. A shell may have gaps between its marks, so its centre is a mean and needn't be a level. Weight in a distant band can pull a mark far out, and the centre too.", "Densities of states are of both spins, and are converged to about 5%, except beside narrow peaks and in dips. Those at the Fermi level are averaged over about 0.1 eV, so beside a steep edge they take in its tail.", "The rest of the states lies in shells that aren't named, such as most elements' outer s, or in no orbital, as between the atoms. Most metals' empty p shells aren't projected on, so their neighbours' counts and shares take in part of that weight.", "The empty d shell of Ca is projected on for the shares, and not for the counts.", "The d shells of Ca and Y are wide enough to take in part of the neighbours' states, so their weight in the filled states and at the Fermi level can be too high.", "These states are calculated without spin–orbit coupling, which would split Au 5d and In 5p."], "values": {"filled_shells": {"Y 4d": {"electrons_per_atom": 2.1, "centre_eV": -2.44, "lower_mark_eV": -6.0, "upper_mark_eV": -0.3}, "Au 5d": {"electrons_per_atom": 9.6, "centre_eV": -5.08, "lower_mark_eV": -5.8, "upper_mark_eV": -4.3}, "In 5s": {"electrons_per_atom": 1.3, "centre_eV": -5.77, "lower_mark_eV": -8.2, "upper_mark_eV": -2.0}, "In 5p": {"electrons_per_atom": 2.5, "centre_eV": -2.6, "lower_mark_eV": -6.2, "upper_mark_eV": -0.4}}, "states_at_the_fermi_level_per_eV_per_atom": 0.46, "mean_states_per_eV_per_atom_in_ranges_from_the_fermi_level": {"−1.5 to 0 eV": 0.5, "−0.3 to 0 eV": 0.55, "0 to 0.3 eV": 0.38, "0 to 1.5 eV": 0.42}, "shares_at_the_fermi_level_percent": {"Y 4d": 34, "In 5p": 30, "Ca 3d": 11, "Au 5d": 5, "In 5s": 2, "the rest": 18}, "states_at_the_fermi_level_per_eV_per_atom_of_its_element": {"Ca 3d": 0.43, "Y 4d": 0.71, "Au 5d": 0.063, "In 5s": 0.031, "In 5p": 0.41}}, "structure": {"cell": {"a": 3.936, "b": 13.481, "c": 7.801}, "sites": [["Ca", "2a", 0, 0, 0], ["Y", "4d", 0, 0.2025, 0.3951], ["Au", "2a", 0, 0, 0.5913], ["Au", "4e", 0.5, 0.1697, 0.1001], ["In", "2b", 0.5, 0, 0.3321], ["In", "4e", 0.5, 0.129, 0.7297]], "relaxed_in": "r²SCAN", "starting_structure": "a calculated one from the Open Quantum Materials Database"}, "ground_state": {"method": "r²SCAN", "program": "our DFT code", "energy_above_hull_meV_per_atom": 7, "magnetic_order": "none"}, "notes_on_the_results": {"notes": ["Within 1.5 eV of the Fermi level the density of states, per eV and atom and averaged over about 0.1 eV, is highest (0.68) at the upper end of that range. Within 1.5 eV of the Fermi level it is lowest (0.23) at +0.60 eV."]}, "run_times": {"this_property": ["Our DFT code, r²SCAN single point with density of states, 2 runs (9 atoms, 324 k-points, 1,700-point k-mesh for the density of states): 36 to 56 s each on 16 vCPUs (AMD EPYC).", "Of these, the runs added for the analysis of the shells (methods run: r²SCAN) used 9.6 vCPU-minutes.", "Of these, the runs added for the analysis of the Fermi level (methods run: r²SCAN) used 15 vCPU-minutes.", "A calculation may also rest on runs that weren't added for it."]}}